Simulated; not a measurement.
{"formula": "AlOCl", "space_group": "Pmmn", "property": "refractive index and optical absorption", "method": {"name": "r²SCAN+rVV10 by independent particles, moved to HSE06's gap, without excitons, local fields, phonons or spin–orbit coupling", "program": "dft", "known_error": "In our tests on 54 crystals with direct gaps over 1.2 eV, it missed the refractive index measured below the gap by 3% on average, while Abbe numbers were about a quarter too high, and absorption near the edge was often only half the measured."}, "notes": ["Local fields would lower the index and the absorption most for light polarised perpendicular to its layers. In our tests on four layered semiconductors, that index less the one within the layers was 0.2 to 0.6 too high, so a large birefringence may be half the real one, and a small one many times too small or of the wrong sign.", "The onsets share the error of HSE06's gap. In our tests on 19 crystals other than halides to which it gave over 6 eV, HSE06 missed the measured gap, mostly an edge of absorption, by 0.65 eV on average, and was usually too narrow.", "The remaining notes are on the crystal's structure and ground state.", "The gap in r²SCAN+rVV10 is typically 20 to 30% too narrow, by our tests."], "values": {"refractive_index_at_long_wavelengths": 1.74, "electronic_permittivity": 3.03, "refractive_index_at_589_nm": 1.76, "refractive_index_at_589_nm_by_polarisation": {"along a": 1.81, "along b": 1.69, "along c": 1.77}, "birefringence_at_long_wavelengths": 0.112, "birefringence_at_589_nm": 0.118, "abbe_number": 63, "onset_of_direct_absorption_at_1_per_μm_eV": 7.65, "onset_above_band_gap_eV": 0.23, "onset_of_direct_absorption_at_10_per_μm_eV": 8.31, "direct_absorption_at_589_nm_per_μm": 0, "efficiency_of_an_ideal_solar_cell_0.5_μm_thick_by_direct_absorption_percent": 0.0}, "structure": {"origin_choice": 2, "cell": {"a": 3.142, "b": 3.612, "c": 7.787}, "sites": [["Al", "2a", 0.25, 0.25, 0.1056], ["O", "2b", 0.25, 0.75, 0.0496], ["Cl", "2b", 0.25, 0.75, 0.6797]], "relaxed_in": "r²SCAN+rVV10", "starting_structure": "a calculated one from the Materials Project"}, "ground_state": {"method": "r²SCAN+rVV10", "program": "dft", "energy_above_hull_meV_per_atom": 5, "magnetic_order": "none"}, "notes_on_the_results": {"notes": ["Every transition is moved up by 0.71 eV, which makes the least direct gap 7.61 eV, as in HSE06. The band gap in HSE06 is 7.42 eV, and without phonons nothing is absorbed between the two.", "The transition across r²SCAN+rVV10's least direct gap, at Γ, is allowed: its Kane energy 2|p|²/m is 5.34 eV, as a mean over polarisations (16 along a, 0.00 along b and 0.00 along c). Another strong transition lies only 0.05 eV higher, and isn't counted.", "Some polarisation reaches 1 per μm at 7.61 eV, and at 7.77 eV all of them do, a spread of 0.16 eV. By axis, it is first reached at 7.61 eV along a, 7.67 eV along b and 7.77 eV along c.", "Up to 15 eV, the mean ε₂, smoothed, has peaks of 5.6 at 10.5 eV and 5.7 at 12.8 eV.", "The remaining notes are on the crystal's structure and ground state.", "An estimate puts this formula's other structure higher. It rests on a stored DFT result in the DFT code's r²SCAN, shifted by a fit to the scale of the DFT code's r²SCAN+rVV10. Only the shift depends on a structure that a learned potential relaxed."]}, "run_times": {"this_property": ["HSE06 single point with band energies (6 atoms, 64 k-points, bands at 2 k-points): 7 s on 16 vCPUs (AMD EPYC).", "r²SCAN+rVV10 single point with independent-particle optics, 2 runs (6 atoms, 192 k-points): 11 s (1 k-point for the optics, 15 empty bands) and 41 s (22 empty bands) on 4 vCPUs (AMD EPYC).", "Together these used 5.3 vCPU-minutes."]}}